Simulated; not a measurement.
{"material": "amorphous SiO₂/largely crystalline HfO₂ with an oxide layer of 50% Tc and 50% Yb", "family": "dipole layers between amorphous silica and largely crystalline hafnia", "design": {"dopant": "Tc", "codopant": "Yb", "share": 50}, "added_cations_1e14_per_cm2": {"Tc": 3.63, "Yb": 3.63}, "method": "Learned potentials made this structure. NEP89 quenched the two films, and PET-MAD relaxed them, and then, with every mass set to 25 u, melted the middle of the stack at 5000 K, held it at 3200 K for 4.5 ps, cooled it to 1400 K in 9 ps and then to 100 K, and relaxed it. r²SCAN in VASP at 420 eV (PAW, Γ point, dipole correction) then relaxed it for up to 12 steps, towards 0.12 eV/Å. Atoms tagged 0 stayed where the potentials put them, and those tagged 2 moved as one body. A threshold shift is the vacuum step of a blank, which is the same stack with a layer of HfO₂, less this stack's. The learned potential is poor for open 4f shells, so it melted Lu in place of Yb, and only the DFT relaxation tells the two apart. There Yb is trivalent, with its 4f electrons held in the core, so their levels are left out of the gap. In trials with Tc alone, no chain of bonds joined the silica to the hafnia in 8 of 11 cells. The shift of such a cell is that of two separate faces with the oxide between them, and not of a bonded gate stack. Our DFT code has no PAW file of Eu, Gd or Yb with 4f in the core, so VASP calculated these cells. The undoped ones are our DFT code's.", "check_against_measurements": "This method missed its check: for six elements, differences between mean shifts were 0.32 V off, where 0.25 was allowed and predicting no change gives 0.44. That supports a large change's direction, and not its size. The other quantities are unchecked. No measured shift was compared for Tc. No measured shift was compared for Yb.", "limits": "There is no silicon channel, gate metal or fixed charge, and the layer was put at the interface by hand. The potentials have no explicit long-range electrostatics. PET-MAD's energies favour large dipoles more than r²SCAN's do, so it probably exaggerates differences between layers. The slab's free faces can set its gap. The melt's height is fixed by an assumed volume for each oxide, which the added thickness mostly repeats.", "note": "This is one small glass. Its step scatters from glass to glass by 0.6 to 1.2 V, depending on the layer, so only the mean of many is a prediction. A state's shares are of its weight inside VASP's PAW spheres, and another division would give other shares.", "zero_of_the_shifts": "The blank only adds HfO₂ to HfO₂, which should shift nothing, yet its vacuum step lies 0.26 ± 0.05 V from that of the stack with no layer, for an unknown cause. So the zero of these shifts is unsure by about that much, and those from the blank were mostly more negative than the measured ones.", "r2SCAN": {"vacuum_step_hafnia_less_silica_eV": -1.902, "slab_gap_eV": 1.725, "highest_filled_state_shares": {"O": 0.87, "Si": 0.0, "Hf": 0.1, "Yb": 0.02, "Tc": 0.0}, "lowest_empty_state_shares": {"O": 0.35, "Si": 0.0, "Hf": 0.03, "Yb": 0.03, "Tc": 0.59}, "threshold_shift_V": 0.731, "largest_force_left_eV_per_angstrom": 0.582, "dopants": {"Tc": {"effective_coordination_number": 3.87, "oxygen_bond_angstrom": 1.71, "share_of_its_oxygens_on_Si": 0.0, "share_of_its_oxygens_on_Hf": 0.44}, "Yb": {"effective_coordination_number": 5.59, "oxygen_bond_angstrom": 2.202, "share_of_its_oxygens_on_Si": 0.0, "share_of_its_oxygens_on_Hf": 0.9}}, "Si_O_Si_bridges": 48, "oxygens_on_one_Si": 0, "O_O_bonds": 0}, "structure_from_the_learned_potentials": {"cell_angstrom": [10.5, 10.5, 31.0], "elements": "O O O O O Si Si O O O O O O O Si O O Si O O O Si Si Si Si O O Si O O O Si O Si O O O O O O O Si O O O Si O Si O O Si Si O O Si O Si O O Si Si O O O Si O Si O O Si O Si Hf Hf Hf Hf Hf O O O O Hf O O Hf O Hf Hf Hf O O O O Hf O Hf O O O O O O O O O O O O O O O Hf Hf O Hf O Hf O O O Hf O Hf O O O O Hf O Hf O Hf Hf Hf O O O O O O O O O Hf O O Yb O O O Tc O Yb O O O Yb O Tc O O O O O Yb O O Tc O O Tc O", "tags": "1110111100111110000111101000101100000110110110000100000100101100011000012121212121222121221112221112222122112112122122121111221111112122122122111111111111111111111111111111", "positions_angstrom": [[2.819, 8.596, 12.694], [2.32, 7.484, 10.388], [2.168, 4.591, 10.127], [6.349, 4.383, 5.856], [7.069, 8.938, 9.453], [3.067, 7.248, 11.805], [1.841, 4.506, 11.712], [4.666, 7.181, 11.542], [3.03, 7.819, 6.208], [0.044, 4.913, 8.586], [10.344, 0.303, 10.034], [8.004, 3.571, 12.158], [8.56, 9.918, 11.718], [6.048, 5.081, 11.602], [2.378, 10.062, 12.104], [4.617, 9.996, 6.377], [5.6, 1.878, 5.862], [1.66, 4.864, 8.643], [2.139, 3.711, 7.61], [2.382, 5.891, 12.403], [7.348, 7.492, 11.565], [6.497, 3.536, 11.562], [2.454, 8.811, 9.478], [7.954, 4.515, 6.12], [6.081, 6.578, 11.03], [3.749, 8.804, 8.557], [10.024, 2.492, 7.542], [2.183, 3.877, 5.99], [6.492, 2.929, 10.048], [4.959, 3.397, 7.936], [0.789, 10.222, 12.432], [9.483, 3.224, 11.581], [3.728, 3.622, 5.56], [8.817, 10.15, 6.256], [9.662, 0.844, 5.525], [1.021, 2.878, 5.394], [1.15, 9.013, 8.555], [5.362, 2.666, 12.378], [6.258, 6.504, 9.409], [2.187, 6.271, 8.048], [0.241, 4.216, 11.947], [3.885, 2.192, 11.823], [5.723, 0.973, 8.335], [9.502, 8.352, 9.942], [2.585, 10.048, 10.498], [6.803, 7.678, 8.407], [1.872, 5.429, 5.581], [10.202, 9.527, 9.039], [5.679, 7.827, 7.238], [3.339, 0.817, 12.526], [5.149, 3.364, 6.308], [10.038, 2.383, 5.914], [9.385, 9.998, 7.758], [8.171, 4.303, 7.736], [5.798, 0.552, 6.753], [4.065, 2.084, 10.19], [9.48, 3.697, 8.484], [8.848, 3.365, 5.374], [9.794, 1.757, 12.166], [4.233, 8.568, 7.043], [8.1, 8.683, 10.733], [9.289, 3.157, 9.976], [7.244, 10.468, 6.373], [8.555, 5.945, 5.604], [9.135, 7.288, 6.323], [2.754, 3.283, 12.239], [5.289, 2.332, 9.128], [8.223, 7.359, 7.682], [0.26, 7.228, 6.501], [1.817, 6.752, 6.536], [8.934, 8.699, 5.522], [9.982, 0.262, 11.618], [0.949, 1.38, 25.19], [4.58, 7.756, 17.861], [3.543, 3.13, 24.105], [4.93, 8.272, 21.578], [8.792, 6.63, 24.082], [6.6, 7.264, 18.467], [2.427, 4.879, 23.809], [6.871, 1.764, 20.734], [7.672, 4.881, 23.797], [7.845, 3.202, 19.569], [4.914, 3.134, 25.578], [7.356, 10.124, 25.615], [6.208, 1.379, 25.201], [9.921, 5.958, 15.125], [3.544, 6.632, 24.102], [0.46, 1.236, 18.248], [8.79, 10.13, 24.081], [2.1, 3.128, 25.626], [1.892, 10.441, 17.863], [3.742, 6.694, 22.059], [0.261, 1.673, 16.115], [6.209, 4.88, 25.198], [10.158, 3.13, 25.557], [0.953, 4.878, 25.192], [4.377, 9.805, 17.939], [4.202, 1.244, 19.685], [0.971, 6.371, 21.214], [4.953, 1.386, 23.619], [4.954, 8.38, 23.618], [7.357, 6.63, 25.612], [2.099, 6.63, 25.618], [3.709, 10.134, 21.822], [7.673, 8.38, 23.794], [10.2, 1.384, 23.6], [1.022, 3.288, 21.541], [8.966, 3.098, 21.924], [10.201, 8.384, 23.602], [9.049, 3.506, 14.767], [8.313, 8.279, 15.384], [6.21, 8.378, 25.196], [0.822, 8.468, 17.739], [7.357, 3.131, 25.614], [0.952, 8.381, 25.189], [1.378, 0.918, 20.294], [3.542, 10.133, 24.101], [4.913, 10.133, 25.573], [9.751, 7.33, 17.841], [2.098, 10.131, 25.622], [5.153, 1.191, 21.543], [8.905, 6.537, 21.895], [10.328, 1.622, 21.547], [9.831, 10.03, 17.84], [10.159, 6.631, 25.556], [4.913, 6.632, 25.578], [4.096, 3.003, 21.872], [10.265, 4.948, 21.474], [9.096, 4.9, 19.777], [7.895, 10.374, 20.291], [6.291, 9.893, 21.414], [5.452, 1.111, 17.902], [8.79, 3.131, 24.082], [2.898, 9.937, 19.542], [2.425, 1.382, 23.807], [10.201, 4.878, 23.604], [3.485, 4.605, 19.482], [2.428, 8.384, 23.808], [4.951, 4.885, 23.619], [4.534, 5.564, 17.315], [10.157, 10.136, 25.555], [7.672, 1.38, 23.803], [4.068, 8.228, 19.799], [7.697, 6.465, 20.028], [2.042, 4.831, 16.756], [9.286, 10.288, 21.868], [2.574, 2.772, 20.26], [9.049, 3.107, 17.627], [1.653, 2.862, 18.4], [8.036, 1.179, 15.801], [9.828, 7.598, 14.795], [6.592, 4.65, 20.166], [8.146, 8.645, 17.565], [9.932, 7.78, 13.127], [6.55, 2.696, 18.189], [9.314, 1.508, 19.739], [4.878, 5.045, 21.374], [4.017, 2.829, 17.144], [4.845, 9.767, 15.113], [2.654, 7.608, 17.549], [1.25, 8.775, 19.774], [5.441, 9.682, 13.556], [6.996, 10.414, 18.468], [6.262, 6.855, 21.35], [10.39, 8.155, 21.325], [3.178, 9.84, 15.075], [0.651, 8.453, 15.574], [9.171, 2.406, 16.02], [5.389, 8.308, 15.969], [8.511, 8.458, 20.002], [3.347, 4.336, 17.664], [5.46, 0.752, 15.855]]}, "structure_after_r2SCAN": {"cell_angstrom": [10.5, 10.5, 31.0], "elements": "O O O O O Si Si O O O O O O O Si O O Si O O O Si Si Si Si O O Si O O O Si O Si O O O O O O O Si O O O Si O Si O O Si Si O O Si O Si O O Si Si O O O Si O Si O O Si O Si Hf Hf Hf Hf Hf O O O O Hf O O Hf O Hf Hf Hf O O O O Hf O Hf O O O O O O O O O O O O O O O Hf Hf O Hf O Hf O O O Hf O Hf O O O O Hf O Hf O Hf Hf Hf O O O O O O O O O Hf O O Yb O O O Tc O Yb O O O Yb O Tc O O O O O Yb O O Tc O O Tc O", "tags": "1110111100111110000111101000101100000110110110000100000100101100011000012121212121222121221112221112222122112112122122121111221111112122122122111111111111111111111111111111", "positions_angstrom": [[2.83, 8.568, 12.73], [2.342, 7.476, 10.4], [2.165, 4.588, 10.127], [6.349, 4.383, 5.856], [7.078, 8.932, 9.464], [3.078, 7.228, 11.821], [1.843, 4.486, 11.712], [4.68, 7.17, 11.57], [3.03, 7.819, 6.208], [0.044, 4.913, 8.586], [10.352, 0.29, 10.045], [8.004, 3.535, 12.192], [8.601, 9.868, 11.744], [6.066, 5.065, 11.596], [2.409, 10.034, 12.128], [4.617, 9.996, 6.377], [5.6, 1.878, 5.862], [1.66, 4.864, 8.643], [2.139, 3.711, 7.61], [2.403, 5.862, 12.411], [7.374, 7.457, 11.559], [6.5, 3.518, 11.58], [2.454, 8.8, 9.48], [7.954, 4.515, 6.12], [6.086, 6.564, 11.036], [3.749, 8.804, 8.557], [10.024, 2.492, 7.542], [2.183, 3.877, 5.99], [6.489, 2.912, 10.063], [4.959, 3.397, 7.936], [0.823, 10.242, 12.452], [9.481, 3.219, 11.584], [3.728, 3.622, 5.56], [8.817, 10.15, 6.256], [9.662, 0.844, 5.525], [1.021, 2.878, 5.394], [1.15, 9.013, 8.555], [5.358, 2.657, 12.394], [6.243, 6.513, 9.411], [2.187, 6.271, 8.048], [0.244, 4.205, 11.946], [3.892, 2.165, 11.833], [5.723, 0.973, 8.335], [9.514, 8.338, 9.935], [2.59, 10.021, 10.519], [6.803, 7.678, 8.407], [1.872, 5.429, 5.581], [10.202, 9.527, 9.039], [5.679, 7.827, 7.238], [3.398, 0.771, 12.541], [5.149, 3.364, 6.308], [10.038, 2.383, 5.914], [9.385, 9.998, 7.758], [8.171, 4.303, 7.736], [5.798, 0.552, 6.753], [4.066, 2.066, 10.198], [9.48, 3.697, 8.484], [8.848, 3.365, 5.374], [9.797, 1.746, 12.154], [4.233, 8.568, 7.043], [8.118, 8.658, 10.737], [9.28, 3.162, 9.979], [7.244, 10.468, 6.373], [8.555, 5.945, 5.604], [9.135, 7.288, 6.323], [2.734, 3.236, 12.221], [5.283, 2.33, 9.132], [8.223, 7.359, 7.682], [0.26, 7.228, 6.501], [1.817, 6.752, 6.536], [8.934, 8.699, 5.522], [10.003, 0.247, 11.631], [1.414, 0.767, 25.351], [5.027, 7.199, 18.011], [4.009, 2.517, 24.266], [5.34, 7.662, 21.731], [9.257, 6.017, 24.243], [7.055, 6.669, 18.618], [2.892, 4.265, 23.97], [7.307, 1.143, 20.903], [8.137, 4.268, 23.958], [8.308, 2.584, 19.753], [5.38, 2.521, 25.74], [7.822, 9.511, 25.776], [6.674, 0.765, 25.362], [10.379, 5.64, 14.959], [4.01, 6.018, 24.263], [0.877, 0.661, 18.42], [9.255, 9.516, 24.242], [2.566, 2.514, 25.787], [2.332, 9.87, 18.046], [4.2, 6.085, 22.228], [0.808, 1.033, 16.248], [6.674, 4.266, 25.36], [10.624, 2.516, 25.718], [1.418, 4.264, 25.353], [4.828, 9.242, 18.1], [4.641, 0.643, 19.878], [1.372, 5.765, 21.33], [5.419, 0.773, 23.781], [5.419, 7.767, 23.779], [7.823, 6.017, 25.774], [2.565, 6.017, 25.78], [4.166, 9.519, 22.017], [8.138, 7.766, 23.955], [10.666, 0.77, 23.761], [1.424, 2.693, 21.658], [9.4, 2.486, 22.1], [10.667, 7.771, 23.763], [9.746, 3.06, 15.0], [8.776, 7.869, 15.54], [6.676, 7.764, 25.358], [1.28, 7.922, 17.874], [7.822, 2.518, 25.776], [1.418, 7.768, 25.35], [1.817, 0.317, 20.484], [4.007, 9.52, 24.262], [5.378, 9.52, 25.734], [10.225, 6.779, 17.979], [2.564, 9.517, 25.784], [5.593, 0.567, 21.711], [9.336, 5.93, 22.055], [10.765, 1.012, 21.713], [10.271, 9.465, 18.015], [10.625, 6.018, 25.717], [5.378, 6.018, 25.739], [4.532, 2.383, 22.05], [10.681, 4.343, 21.635], [9.523, 4.289, 19.933], [8.329, 9.749, 20.469], [6.718, 9.28, 21.569], [5.925, 0.512, 18.121], [9.255, 2.518, 24.243], [3.327, 9.339, 19.698], [2.891, 0.769, 23.968], [10.666, 4.265, 23.765], [3.923, 3.986, 19.683], [2.893, 7.77, 23.97], [5.417, 4.271, 23.78], [5.001, 4.988, 17.532], [10.622, 9.522, 25.716], [8.138, 0.766, 23.965], [4.522, 7.65, 19.94], [8.114, 5.856, 20.186], [2.54, 4.222, 16.906], [9.722, 9.675, 22.043], [3.016, 2.159, 20.437], [9.599, 2.32, 17.819], [2.109, 2.26, 18.57], [8.583, 0.716, 15.701], [10.27, 7.293, 14.824], [7.045, 4.035, 20.328], [8.609, 8.048, 17.742], [10.313, 7.665, 13.203], [7.047, 2.084, 18.362], [9.748, 0.888, 19.948], [5.338, 4.43, 21.548], [4.505, 2.258, 17.331], [5.258, 9.262, 15.303], [3.115, 7.059, 17.692], [1.697, 8.181, 19.922], [5.802, 9.202, 13.735], [7.446, 9.798, 18.654], [6.681, 6.264, 21.474], [10.827, 7.561, 21.468], [3.608, 9.41, 15.262], [1.094, 8.031, 15.708], [9.767, 1.83, 16.123], [5.764, 7.76, 16.105], [8.957, 7.855, 20.165], [3.824, 3.753, 17.845], [5.983, 0.181, 16.085]]}, "run_times": ["melt and quench of 2 cells with the learned potential PET-MAD, 64 runs (172 atoms): 3,918 to 6,129 s each on 4 vCPUs (AMD EPYC).", "r²SCAN relaxation in VASP, 125 runs (172 atoms): 1,512 to 23,569 s each on 16 vCPUs (AMD EPYC, Intel Xeon).", "HSE06 single point in VASP, 4 runs (172 atoms): 1,584 to 2,868 s each on 16 vCPUs (AMD EPYC).", "r²SCAN relaxation in VASP, with no result as it passed its time limit, 2 runs: 24,004 s each on 16 vCPUs (AMD EPYC)."]}